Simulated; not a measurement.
{"formula": "YSF", "space_group": "P4/nmm", "property": "quasiparticle band gap", "method": {"name": "G₀W₀ from r²SCAN, without phonons or spin–orbit coupling, but for the values that name the coupling", "program": "dft", "known_error": "In our tests on 44 semiconductors without heavy atoms, none an oxide, G₀W₀ from r²SCAN missed the measured band gap by 0.15 eV on average, and was more often too wide."}, "notes": ["For the gap with spin–orbit coupling, each band edge is moved as the coupling moves it in r²SCAN.", "Excitons absorb light below this gap: by some tens of meV in a covalent semiconductor, by up to several tenths of an eV in an oxide, and by 1 to 4 eV where molecular ions or separate groups, such as NO₂⁻ or VO₄³⁻, hold them.", "The DFT code gives the quasiparticle levels, and our own scripts extrapolate them in plane waves and k-points and interpolate them onto a denser mesh of k-points."], "caution": "Some of these results are doubtful; see the notes after them.", "structure": {"origin_choice": 2, "cell": {"a": 3.777, "c": 6.822}, "sites": [["Y", "2c", 0.25, 0.25, 0.227], ["S", "2c", 0.25, 0.25, 0.6457], ["F", "2a", 0.75, 0.25, 0]], "relaxed_in": "r²SCAN", "starting_structure": "a calculated one from the Materials Project"}, "values": {"band_gap_eV": 2.95, "gap_type": "direct", "valence_top_at": "Γ", "conduction_bottom_at": "Γ", "least_direct_gap_eV": 2.95, "numerical_error_eV": 0.06, "quasiparticle_weight_at_valence_top": 0.79, "quasiparticle_weight_at_conduction_bottom": 0.82, "gap_between_the_same_states_in_r²SCAN_eV": 1.77, "gap_between_the_same_states_with_bare_exchange_eV": 8.8, "band_gap_with_spin_orbit_eV": 2.91, "least_direct_gap_with_spin_orbit_eV": 2.91}, "ground_state": {"method": "r²SCAN", "program": "dft", "energy_above_hull_meV_per_atom": 0, "band_gap_eV": 1.77, "magnetic_order": "none"}, "notes_on_the_results": {"notes": ["Those differ slightly, which adds to the error of any difference between the runs, and can by itself fail a check.", "On 72 k-points, with the screening and the empty bands cut off at 100 eV, G₀W₀'s gap is an unconverged 2.78 eV. Extrapolating the mesh, from 32 and 72 points, changes that by −0.01 eV. Extrapolating the basis, by runs with harder PAW files and cutoffs of up to 400 eV on a coarser mesh, and by a remainder that is fitted to higher cutoffs in small cells, changes it by +0.18 eV. The numerical error is about ±0.06 eV, mostly from the basis.", "The remaining notes are on the crystal's structure and ground state.", "Only estimates put some other structures of this formula higher, so one may still be lower. They rest partly on a stored DFT result in the DFT code's r²SCAN, and partly on a structure that a learned potential relaxed, and DFT didn't."]}, "run_times": {"this_property": ["G₀W₀@r²SCAN quasiparticle energies with their ground state, 3 runs (6 atoms, 245 bands, 100 eV screening cutoff): from 6 s (4 k-points) to 14 s (72 k-points) on 4 vCPUs (AMD EPYC), summing to 29 s.", "G₀W₀@r²SCAN quasiparticle energies with their ground state, 3 runs (6 atoms, 4 k-points): from 31 s (492 bands, 165 eV screening cutoff) to 5.5 min (1,792 bands, 400 eV screening cutoff) on 4 vCPUs (AMD EPYC), summing to 7.6 min.", "r²SCAN single point with band energies (6 atoms, 100 k-points, bands at 11 k-points): 5 s on 4 vCPUs (AMD EPYC).", "r²SCAN+SOC single point with band energies (6 atoms, 100 k-points, with a search for the band edges over many further k-points): 5 s on 16 vCPUs (AMD EPYC).", "Together these used 34 vCPU-minutes."]}}